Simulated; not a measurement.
{"formula": "AuGeTeO6", "space_group": "C2/c", "property": "effective masses", "method": {"name": "r²SCAN without spin–orbit coupling or phonons, as the bare bands' conductivity masses, averaged over each edge's carriers at 300 K", "program": "The DFT code and BoltzTraP2 26.3.1", "known_error": "We have no test on magnets, whose masses depend strongly on the functional."}, "notes": ["A carrier's mass is the harmonic mean over directions.", "The distance to the next band is the least at one k-point, among the states within 0.1 eV of the edge.", "Spin–orbit coupling on its heavy atoms can change the masses markedly.", "The moments are held in their order, which a real crystal may have lost at 300 K. Another order, even of nearly the same energy, can halve or double a heavy mass.", "The remaining notes are on the crystal's structure and ground state.", "r²SCAN can choose the wrong magnetic order, or give one to a crystal that really has none."], "caution": "Some of these results are doubtful; see the notes after them.", "structure": {"cell": {"a": 5.017, "b": 8.961, "c": 9.847, "beta": 92.8}, "sites": [["Au", "4a", 0, 0, 0], ["Ge", "4e", 0, 0.2886, 0.25], ["Te", "4e", 0, 0.6208, 0.25], ["O", "8f", 0.1426, 0.4538, 0.3558], ["O", "8f", 0.1904, 0.1426, 0.3625], ["O", "8f", 0.2044, 0.2357, 0.8528]], "relaxed_in": "r²SCAN", "starting_structure": "a calculated one from the Alexandria database"}, "values": {"electron_mass_mₑ": 2.5, "electron_masses_by_direction_mₑ": {"at 19° from [101]": 1.1, "at 17° from [10−1]": 6.5, "along b": 8.8}, "electron_density_of_states_mass_mₑ": 3.7, "effective_density_of_conduction_states_at_300_K_per_cm3": 1.8e+20, "distance_to_the_next_conduction_band_of_its_spin_eV": 0.0, "hole_mass_mₑ": 1.9, "hole_masses_by_direction_mₑ": {"normal to the ab plane": 1.3, "along b": 2.2, "along a": 2.6}, "hole_density_of_states_mass_mₑ": 2.8, "effective_density_of_valence_states_at_300_K_per_cm3": 1.2e+20, "distance_to_the_next_valence_band_of_its_spin_eV": 0.08}, "ground_state": {"method": "r²SCAN", "program": "dft", "energy_above_hull_meV_per_atom": 72, "magnetic_order": "antiferromagnetic"}, "notes_on_the_results": {"notes": ["HSE06 puts a band edge in another valley, so the masses may differ from these.", "The gap of these bands, 0.83 eV, is well under HSE06's, 2.05, so their edges may be other states than the real ones, or have other shapes.", "The magnetic cell is twice as large as the crystal's primitive cell. That folds the bands, so the next band can be the same one, brought from another wavevector.", "The remaining notes are on the crystal's structure and ground state.", "The crystal's relaxation began in space group P-31c with 18 atoms in the primitive cell, and didn't keep that symmetry.", "Against the structure on which the magnetic orders were first compared, the lowest one's relaxation strains the crystal by up to 3.0% and shifts atoms by up to 0.46 Å.", "Without a U, the gap in r²SCAN of a compound with moments on an open d shell can be several times too narrow."]}, "run_times": {"this_property": ["r²SCAN single point with band energies, 5 runs (36 atoms, 384 k-points, spin-polarised): from 2.1 min (bands at 46 k-points) to 4.8 min (bands at 320 k-points) on 16 vCPUs (AMD EPYC), summing to 19 min.", "BoltzTraP2, band interpolation and Boltzmann transport (36 atoms, 10 bands, 549 irreducible k-points): 8 s on 4 vCPUs (Intel Xeon).", "Together these used 5.0 vCPU-hours."]}}